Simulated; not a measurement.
{"formula": "ZnBeS2", "space_group": "Cm", "property": "Pockels effect", "method": {"name": "r²SCAN perturbation theory for χ⁽²⁾, the Raman tensors, the Born charges and the vibrations at Γ, in a clamped cell at 0 K and at low optical frequency", "program": "The DFT code, with our own scripts for combining those by Veithen, Gonze and Ghosez's formula", "known_error": "In our tests on ten bulk crystals with gaps over 1.5 eV in r²SCAN, a main entry was typically 16% from the measured one and 0.6 to 1.3 times it, but three or four times off against films of AlN and GaN, and other entries were rougher."}, "notes": ["r is in Voigt's notation, with x along a, y along b and z normal to both. Symmetry gives the entries that aren't listed, and all change sign in the inverted crystal.", "Each largest value is over all polarisations of the light and directions of the field. The field's sense, which isn't given, is the one that makes r positive, and its parts' signs follow that.", "A field E changes the refractive index n by −n³rE/2.", "The electrons' and the ions' parts are given for the six largest entries only.", "The remaining notes are on the crystal's structure and ground state.", "The gap in r²SCAN is typically 20 to 30% too narrow, by our tests."], "structure": {"cell": {"a": 11.983, "b": 3.611, "c": 6.317, "beta": 99.55}, "sites": [["Zn", "2a", 0, 0, 0], ["Zn", "2a", 0.2434, 0, 0.7345], ["Be", "2a", 0.4926, 0, 0.4851], ["Be", "2a", 0.7488, 0, 0.2483], ["S", "2a", 0.1962, 0, 0.0763], ["S", "2a", 0.4392, 0, 0.7849], ["S", "2a", 0.6717, 0, 0.5272], ["S", "2a", 0.9284, 0, 0.3209]], "relaxed_in": "r²SCAN", "starting_structure": "a calculated one from the Alexandria database"}, "values": {"largest_r_pm_per_V": 1.01, "largest_n3r_pm_per_V": 12.3, "largest_n3r_over_the_permittivity_along_the_field_pm_per_V": 1.54, "of_the_largest_r": {"light_polarised": "at θ = 25° from z and φ = 180° from x", "field": "at θ = 35° from z and φ = 180° from x", "electrons_part_pm_per_V": 1.05, "ions_part_pm_per_V": -0.04, "clamped_permittivity_along_the_field": 8.0, "vibrations_that_give_most": [{"frequency_cm-1": 243, "part_pm_per_V": 0.2, "kinetic_energy": "48% on S and 47% on Zn"}, {"frequency_cm-1": 345, "part_pm_per_V": -0.14, "kinetic_energy": "92% on S"}, {"frequency_cm-1": 179, "part_pm_per_V": 0.12, "kinetic_energy": "50% on S, 37% on Zn and 13% on Be"}]}, "r_pm_per_V": {"r11": -0.84, "r42": 0.65, "r31": 0.52, "r33": -0.51, "r23": 0.49, "r53": 0.47, "r51": -0.4, "r21": 0.27, "r62": 0.27, "r13": -0.25}, "electrons_parts_pm_per_V": {"r11": -0.88, "r42": 0.66, "r31": 0.53, "r33": -0.49, "r23": 0.68, "r53": 0.54}, "ions_parts_pm_per_V": {"r11": 0.04, "r42": -0.01, "r31": -0.01, "r33": -0.03, "r23": -0.19, "r53": -0.08}, "refractive_indices_for_light_polarised": {"along b": 2.274, "at θ = 88° from z and φ = 0° from x": 2.277, "at θ = 2° from z and φ = 180° from x": 2.302}}, "ground_state": {"method": "r²SCAN", "program": "dft", "energy_above_hull_meV_per_atom": 23, "magnetic_order": "none"}, "notes_on_the_results": {"notes": ["The electrons' response keeps r²SCAN's own gap, which is about 3.7 eV on its k-mesh, though a mesh can miss the band edges. The cell is clamped, as above its acoustic resonances, so the part that a piezoelectric strain adds is left out.", "The product n³r is largest for about the same light and field as r.", "The ratio of n³r to the clamped permittivity along the field is largest for about the same light and field as r."]}, "run_times": {"this_property": ["r²SCAN DFPT Raman tensors and χ⁽²⁾ with their ground state (8 atoms, 75 k-points, 486-point k-mesh for the density and further k-points of its own for the field's response): 2.3 min on 16 vCPUs (Intel Xeon).", "r²SCAN DFPT Γ-point phonons, permittivity and Born charges with their ground state (8 atoms, 80 k-points, further k-points of its own for the field's response): 23 s on 16 vCPUs (AMD EPYC).", "Together these used 42 vCPU-minutes."]}}